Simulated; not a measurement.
{"formula": "Ca2MnTiO6", "space_group": "P2_1/c", "property": "electric field gradients and quadrupole couplings", "method": {"name": "r²SCAN+U (U = 1.7 eV on Mn and 1.4 eV on Ti)", "program": "dft", "known_error": "In our tests on 74 crystals, none a known magnet or with a U, 83 quadrupole couplings lay typically 10% from the measured ones, but small ones can be far off, and in four salts with nearly degenerate d orbitals Fe's Mössbauer splittings were mostly 1.6 to 3 times too large."}, "notes": ["The gradients are for atoms at rest. Vzz is the tensor's principal value of largest size. A coupling is the size of eQVzz/h, for the isotope's tabulated quadrupole moment Q (Stone, IAEA, INDC(NDS)-0833, 2021). A site's number counts its element's sites in the structure's order.", "The gradients are those of the magnetic state, whose order, uneven filling of the orbitals or slight distortion can give a site a gradient or an asymmetry that the structure's symmetry forbids. Where it makes a site's atoms differ, the largest is given. An NQR line leaves out the hyperfine field of that order, which would split it.", "The remaining notes are on the crystal's structure and ground state.", "In our tests on oxides, the gap in r²SCAN with a U missed measured ones by 0.5 eV on average, and was about as often too wide as too narrow.", "r²SCAN+U can choose the wrong magnetic order, or give one to a crystal that really has none."], "caution": "The crystal's structure or ground state is in some doubt; see the notes after the results.", "structure": {"cell": {"a": 5.31, "b": 5.363, "c": 9.209, "beta": 125.12}, "sites": [["Ca", "4e", 0.2421, 0.0378, 0.7495], ["Mn", "2a", 0, 0, 0], ["Ti", "2d", 0.5, 0, 0.5], ["O", "4e", 0.1715, 0.2159, 0.4635], ["O", "4e", 0.2472, 0.7094, 0.4631], ["O", "4e", 0.3167, 0.0146, 0.2464]], "relaxed_in": "r²SCAN+U (U = 1.7 eV on Mn and 1.4 eV on Ti)", "starting_structure": "a calculated one from the Materials Project"}, "values": {"sites": {"Ca": {"Vzz_1e21_V_per_m2": -2.02, "asymmetry": 0.68, "isotope": "43Ca", "quadrupole_coupling_size_MHz": 1.99, "highest_NQR_line_MHz": 0.405}, "Mn": {"Vzz_1e21_V_per_m2": -0.29, "asymmetry": 0.24, "Vzz_axis": "at 20° to its shortest bond (to O)", "isotope": "55Mn", "quadrupole_coupling_size_MHz": 2.31, "highest_NQR_line_MHz": 0.686}, "Ti": {"Vzz_1e21_V_per_m2": -0.44, "asymmetry": 0.39, "isotope": "49Ti", "quadrupole_coupling_size_MHz": 2.65, "highest_NQR_line_MHz": 0.558}, "O1": {"Vzz_1e21_V_per_m2": 7.02, "asymmetry": 0.18, "isotope": "17O", "quadrupole_coupling_size_MHz": 4.35, "highest_NQR_line_MHz": 1.29}, "O2": {"Vzz_1e21_V_per_m2": 6.98, "asymmetry": 0.18, "isotope": "17O", "quadrupole_coupling_size_MHz": 4.32, "highest_NQR_line_MHz": 1.29}, "O3": {"Vzz_1e21_V_per_m2": 6.98, "asymmetry": 0.07, "isotope": "17O", "quadrupole_coupling_size_MHz": 4.32, "highest_NQR_line_MHz": 1.3}}}, "ground_state": {"method": "r²SCAN+U", "program": "dft", "energy_above_hull_meV_per_atom": 0, "magnetic_order": "antiferromagnetic"}, "notes_on_the_results": {"notes": ["By Löwdin's projections, Mn's d orbitals hold 4.96 electrons, and dxy + dx²−y² − (dxz + dyz)/2 − dz² is −0.01, with z along the axis of Vzz. These counts move charge from anions to cations, so they compare only between sites with like neighbours, and to about 0.03 electron. A positive imbalance makes Vzz more positive, but uneven p orbitals, which aren't counted, often outweigh it.", "The remaining notes are on the crystal's structure and ground state.", "In rougher runs, whose k-points may differ, another magnetic order has nearly the lowest one's energy, and a gap in r²SCAN+U that is about 0.4 eV wider."]}, "run_times": {"this_property": ["r²SCAN+U single point with electric field gradients (20 atoms, 200 k-points, spin-polarised): 45 s on 16 vCPUs (AMD EPYC).", "r²SCAN+U single point (20 atoms, 200 k-points, spin-polarised): 56 s on 16 vCPUs (AMD EPYC).", "Together these used 27 vCPU-minutes."]}}